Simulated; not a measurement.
{"formula": "Cs4MoF7", "space_group": "C2/m", "property": "magnetic ordering temperature, exchange couplings and magnons", "method": {"name": "r²SCAN+U (U = 2.7 eV on Mo) fit to collinear orders' energies, with a classical Monte Carlo", "program": "The DFT code and UppASD 6.0.2", "known_error": "On oxides and fluorides with a U it was mostly too low, and came within a quarter of the measured ordering temperature for 7 of 9 in our first test but only 1 of 11 in a second, where it gave 0.1 to 2 times the measured one, and it was far too high for a ferromagnetic iodide."}, "notes": ["The couplings are from the energies of collinear orders, with the relaxed crystal held. 8 runs were made, in cells of up to 24 atoms. The k-meshes have 18 to 24 points.", "The Curie–Weiss temperature is much rougher than an ordering temperature, and can have the wrong sign where couplings compete.", "A coupling's neighbours are the number of such pairs that an atom of its first site has, on average.", "With the same couplings, quantum spins S would have mean-field and Curie–Weiss temperatures (S + 1)/S times as large as these classical ones.", "With a U the couplings and magnons may still be too strong. Classical spins order too low, which can hide that in the temperature.", "The remaining notes are on the crystal's structure and ground state.", "The gap in r²SCAN+U may be too narrow, but a U on Mo or W can also open a gap in a crystal that is really a metal.", "r²SCAN+U can choose the wrong magnetic order, or give one to a crystal that really has none."], "caution": "Some of these results are doubtful; see the notes after them.", "values": {"neel_temperature_K": null, "mean_field_temperature_K": 74, "curie_weiss_temperature_K": -74, "model_keeps_the_order": true, "magnon_bandwidth_meV": 13, "fastest_magnon_speed_km_per_s": 8.1, "mean_spins_with_what_they_induce_μB": {"Mo": 3.0}, "chief_couplings": [{"pair": "Mo–Mo", "distance_Å": 4.23, "neighbours": 2, "spins": "opposed", "J_meV": -9.5}, {"pair": "Mo–Mo", "distance_Å": 8.26, "neighbours": 4, "spins": "half opposed", "J_meV": 0.0}]}, "structure": {"cell": {"a": 15.963, "b": 4.234, "c": 10.618, "beta": 121.39}, "sites": [["Cs", "4i", 0.2523, 0, 0.8193], ["Cs", "4i", 0.4638, 0, 0.6652], ["Mo", "2a", 0, 0, 0], ["F", "2b", 0, 0.5, 0], ["F", "4i", 0.0968, 0, 0.9268], ["F", "4i", 0.1143, 0, 0.2148], ["F", "4i", 0.3695, 0, 0.3563]], "relaxed_in": "r²SCAN+U (U = 2.7 eV on Mo)", "starting_structure": "a calculated one from the Alexandria database"}, "ground_state": {"method": "r²SCAN+U", "program": "dft", "energy_above_hull_meV_per_atom": 41, "magnetic_order": "antiferromagnetic"}, "notes_on_the_results": {"notes": ["They are fitted to E = −Σ J e·e over pairs of unit vectors, so a positive J favours parallel spins. There are 3 couplings, out to 9.6 Å, which take in those of longer bonds. Of the couplings, 1 is too small to tell from none, and taken as none. The fit has no separate term for one bond within that reach, at 8.47 Å, so its coupling is either missing or taken in by others. The fit misses the energies by 0.00 meV per spin, where those energies span 19 meV per spin.", "All of one atom's couplings add up to: Mo +19.0 meV. In such a sum each counts as positive where it favours this order. In the model, parallel spins lie 19 meV per spin above this order, with the structure held.", "In the model this order is stable against every small turn, so no spiral, canting or other order lies lower.", "In a classical Monte Carlo (UppASD) it orders at 2.4 K, against 74 K in mean field. Its couplings of over a twentieth of the strongest join the spins only into chains. The Monte Carlo's figure then rests on what little holds the order together, and on the shape of the sample that was simulated, so it isn't given as a value. Whether and where the real crystal orders would also depend on quantum fluctuations and on the anisotropy, which is left out.", "The magnons are from linear spin-wave theory without anisotropy. The long waves' speed in the slowest direction couldn't be settled."]}, "run_times": {"this_property": ["r²SCAN+U single point, 8 runs (24 atoms, spin-polarised): from 8 s (24 k-points) to 29 s (18 k-points) on 16 vCPUs, summing to 1.9 min.", "UppASD, classical Heisenberg Monte Carlo temperature scan with the model's ground state and spin waves (2 spins and 6 couplings per cell, supercells of some thousands of spins): 23 s on 16 vCPUs (Intel Xeon).", "Together these used 37 vCPU-minutes."]}}